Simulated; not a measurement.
{"formula": "FePt3O8", "space_group": "P6_3mc", "property": "dielectric response", "method": {"name": "PBEsol+U (U = 3.5 eV on Fe) perturbation theory, at 0 K", "program": "dft", "known_error": "In our tests of PBEsol on magnetic insulators, nearly all with a U, the electronic permittivity was typically 17% above the measured one (17 crystals, whose mean errors ran from 5 to 40%), and the static one typically 15% off, mostly too high, and at worst by about 43% (19, many measured at room temperature)."}, "notes": ["HSE06, or a U, can also open a gap in a crystal that is really a metal, and an insulator's response then doesn't apply to it.", "The remaining notes are on the crystal's structure and ground state.", "Without a U, r²SCAN can turn an insulating oxide or halide with moments into a metal.", "r²SCAN can give a metal moments that are too large, or that the real one lacks, and can choose the wrong order."], "caution": "Some of these results are doubtful; see the notes after them.", "structure": {"cell": {"a": 6.112, "c": 8.683}, "sites": [["Fe", "2b", "1/3", "2/3", 0], ["Pt", "6c", 0.1678, 0.8322, 0.2964], ["O", "2a", 0, 0, 0.1852], ["O", "2b", "1/3", "2/3", 0.4096], ["O", "6c", 0.1625, 0.8375, 0.9113], ["O", "6c", 0.4769, 0.5231, 0.1676]], "relaxed_in": "r²SCAN", "starting_structure": "a calculated one from the Alexandria database"}, "values": {"static_permittivity": null, "electronic_permittivity": null, "ionic_permittivity": null, "refractive_index": null, "principal_refractive_indices": null, "birefringence": null, "reflectance_below_the_gap": null, "electronic_polarisability_Å3_per_formula_unit": null, "static_permittivity_tensor": null, "electronic_permittivity_tensor": null, "born_charges_e": null, "infrared_active_frequencies_cm-1": null, "permittivity_that_each_adds": null, "other_optical_frequencies_cm-1": null, "highest_polar_longitudinal_frequency_cm-1": null}, "ground_state": {"method": "r²SCAN", "program": "dft", "energy_above_hull_meV_per_atom": 94, "magnetic_order": "ferromagnetic"}, "notes_on_the_results": {"notes": ["No permittivity is given. In r²SCAN the gap is under 0.3 eV, so the crystal was relaxed again in PBEsol+U, with a U of 3.5 eV on Fe. These results are for that crystal, and the structure that is given is the one from which it began. The new cell is 0.3% larger. In PBEsol+U the crystal has no gap, so it screens a steady field completely.", "The crystal has no gap in r²SCAN, and a separate run found one of 0.31 eV in HSE06. That gap is without spin–orbit coupling, which could narrow or close it.", "The remaining notes are on the crystal's structure and ground state.", "The Fe ions lie on a symmetry axis and, by a rough count from the net moment, may have their d level partly filled. Uniform strains that split it led to no clearly lower state, but no run started from a Jahn–Teller distortion that alternates from ion to ion. So r²SCAN could have missed a gap that needs such a distortion, or an order of the orbitals or charges."]}, "run_times": {"this_property": ["r²SCAN+U single point, 4 runs (24 atoms, spin-polarised): from 16 s (3×3×3 k-mesh, light settings) to 25 s (48 k-points) on 4 vCPUs (AMD EPYC), summing to 81 s.", "r²SCAN+U single point (24 atoms, 384 k-points, spin-polarised): 30 s on 16 vCPUs (AMD EPYC).", "r²SCAN+U search for the lowest filling of the orbitals, 2 runs (24 atoms, 18 k-points, spin-polarised, light settings): 31 to 32 s each on 4 vCPUs (AMD EPYC).", "r²SCAN+U relaxation (24 atoms, 180 k-points, spin-polarised, 6 steps): 36 s on 16 vCPUs (AMD EPYC).", "PBEsol+U single point, 4 runs (24 atoms, spin-polarised): from 14 s (3×3×3 k-mesh, light settings) to 17 s (48 k-points) on 4 vCPUs (AMD EPYC), summing to 62 s.", "PBEsol+U single point (24 atoms, 384 k-points, spin-polarised): 27 s on 16 vCPUs (AMD EPYC).", "PBEsol+U search for the lowest filling of the orbitals, 2 runs (24 atoms, 18 k-points, spin-polarised, light settings): 19 to 21 s each on 4 vCPUs (AMD EPYC).", "PBEsol+U relaxation (24 atoms, 180 k-points, spin-polarised, 6 steps): 38 s on 16 vCPUs (AMD EPYC).", "PBEsol+U single point with band energies, 5 runs (24 atoms, 384 k-points, spin-polarised): from 29 s (bands at 6 k-points) to 1.8 min (bands at 251 k-points) on 16 vCPUs (AMD EPYC), summing to 4.1 min.", "Together these used 1.9 vCPU-hours."]}}